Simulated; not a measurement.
{"formula": "CoNi3Si8", "space_group": "Pm-3m", "property": "a calculation that gave no result", "of": {"calculation": "a search for hops in a learned potential", "settings": {"ion": "Si", "by": "vacancy"}}, "method": {"name": "a search for hops in a learned potential, for the crystal as relaxed in r²SCAN", "program": "UPET 0.3.1, and the DFT code"}, "structure": {"cell": {"a": 5.351}, "sites": [["Co", "1a", 0, 0, 0], ["Ni", "3c", 0, 0.5, 0.5], ["Si", "8g", 0.2481, 0.2481, 0.2481]], "relaxed_in": "r²SCAN", "starting_structure": "an ordered model of a disordered alloy, made by putting other elements into a structure from the Materials Project or the Crystallography Open Database and relaxing it with the learned potential PET-OMat"}, "ground_state": {"method": "r²SCAN", "program": "dft", "energy_above_hull_meV_per_atom": 0, "magnetic_order": "none"}, "notes_on_the_results": {"notes": ["No barrier is given for Si by vacancies, since the lowest path that was found between Si's own sites needs a hop of 2.70 Å, while Co's lie 2.30 Å from them, so that a cycle of jumps through those, which isn't tried, may be lower. So DFT had no sound path to calculate. The search ran in the learned potential PET-MAD, in a supercell of 48 atoms that repeats every 9.3 Å, with the crystal's lattice held. The vacancy and its saddles were then relaxed again in a cell of 192 atoms (15.1 Å), whose energies are given. Energies are counted from the vacancy's lowest form. The lowest hops are one of 2.65 Å along ⟨100⟩, with its saddle at 1.38 eV; one of 2.70 Å along ⟨100⟩, at 1.61 eV. Of 5 candidate hops, 2 were followed to a saddle. As the potential relaxes them, without DFT, the hops that it followed to a saddle cross the crystal in all three directions at 1.61 eV, which fails a check and may be far off. That figure doesn't count as a value. Every barrier, place, length and energy here, but the perfect crystal's, comes from structures that the learned potential relaxed and DFT didn't. Within one search, any second potential only recalculates the energies, with no atom moved, and its figures aren't given here."]}, "run_times": {"this_calculation": ["The learned potential PET-MAD, relaxations and nudged elastic bands for a vacancy's hops (47 atoms, at least 2 paths, minima and saddles relaxed again with 191 atoms): 1.7 min on 16 vCPUs (Intel Xeon)."]}}